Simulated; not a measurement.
{"formula": "CdS", "space_group": "P6_3mc", "property": "self-trapping of a carrier as a small polaron", "of": {"carrier": "hole"}, "method": {"name": "r²SCAN+rVV10 supercell at one k-point, searched from several distortions in PBEsol, with the carrier's self-interaction avoided by taking its energy from an orbital of the distorted, neutral cell and its forces from a run with a twentieth of it", "program": "VASP 6.6.1, with our DFT code for the permittivities", "known_error": "In 34 cases in oxides and halides, of which only three were free holes, it agreed with measurement on whether a carrier traps itself."}, "notes": ["Only a few of the crystal's bonds and sites were distorted, so a trap elsewhere isn't ruled out.", "The remaining notes are on the crystal's structure and ground state.", "A crystal with this formula and space group has been made, but this one began from another, predicted structure, and needn't have the same arrangement of atoms.", "The gap in r²SCAN+rVV10 is typically 20 to 30% too narrow, by our tests."], "values": {"trapping_energy_eV": 0.0}, "structure": {"cell": {"a": 4.139, "c": 20.245}, "sites": [["Cd", "2a", 0, 0, 0], ["Cd", "2b", "1/3", "2/3", 0.1665], ["Cd", "2b", "1/3", "2/3", 0.8332], ["S", "2a", 0, 0, 0.1252], ["S", "2b", "1/3", "2/3", 0.2917], ["S", "2b", "1/3", "2/3", 0.9584]], "relaxed_in": "r²SCAN+rVV10", "starting_structure": "a calculated one from the Alexandria database"}, "ground_state": {"method": "r²SCAN+rVV10", "program": "our DFT code", "energy_above_hull_meV_per_atom": 0, "magnetic_order": "none"}, "notes_on_the_results": {"notes": ["The supercell has 84 atoms, and its images lie 11.0 Å apart. In that cell, at one mean-value k-point, away from Γ, VASP relaxed four starting distortions with PBEsol, in which none bound the hole, and then the likeliest of them with r²SCAN+rVV10. In r²SCAN+rVV10, at that k-point, the undistorted cell's highest filled orbital is 77% on S and 23% on Cd, counting only what lies within spheres about the atoms.", "No self-trapped hole was found. From the likeliest starting structure it spread too far to count as localised in both functionals, even when the forces that it exerts on the atoms were artificially increased. So the trapping energy is given as 0. A large polaron, wider than the cell, isn't ruled out.", "A starting distortion around a single atom was calculated for S and Cd. A lower state may have been missed, since the starting structures covered two of the three sites of S and two of the three sites of Cd. The valence-band top is mixed with Cd's 4d levels, which r²SCAN+rVV10 puts too high. That favours a free hole, so a hole that would trap itself may have been missed."]}, "run_times": {"this_property": ["Our DFT code, r²SCAN single point, 2 runs (12 atoms): 14 s (72 k-points) and 17 s (162 k-points) on 4 vCPUs (Intel Xeon).", "Our DFT code, r²SCAN single point with band energies, 2 runs (12 atoms, 72 k-points): 14 s (bands at 3 k-points) and 25 s (bands at 32 k-points) on 4 vCPUs (Intel Xeon).", "Our DFT code, r²SCAN DFPT Γ-point phonons, permittivity and Born charges with their ground state (12 atoms, 98 k-points, 200-point k-mesh for the density and further k-points of its own for the field's response): 59 s on 16 vCPUs (AMD EPYC).", "pydefect, finite-size charge corrections, 3 runs: 3 to 4 s each on 4 vCPUs (AMD EPYC), summing to 10 s."]}}